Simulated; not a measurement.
{"formula": "Tl2MnHf2Se6", "space_group": "C2/m", "property": "phonon spectrum", "method": {"name": "harmonic phonons by finite displacements in r²SCAN+rVV10", "program": "The DFT code for the forces and phonopy 4.13 for the interpolation, with our own scripts for the force constants and sums", "known_error": "In our tests of r²SCAN on magnetic insulators, mostly with a U, the highest optical frequency at Γ, without any longitudinal shift, was typically 1% from the measured one and at worst 35% (17 crystals), and the entropy, which lacks the spins' part, up to 22% too low (4)."}, "notes": ["The force constants are from frozen waves at 8 distinct wavevectors, on a superlattice that is at least 13 Å across.", "Its magnetic state has less symmetry than its space group, as has any distortion that comes with it, which can split modes, and where it makes two kinds of one named point, the softer is listed.", "The LO–TO splitting is from Born charges and ε∞ found by perturbation theory with PBEsol+U, on the crystal as relaxed in PBEsol+U, with a U of 3.9 eV on Mn, so the longitudinal modes and the highest frequency are less sure than the rest.", "The optical frequencies at Γ are without the shift of the longitudinal modes.", "The sums over the modes are given whether or not the crystal survives to each temperature, and leave out anharmonicity, thermal expansion and the spins' part.", "An instability between the calculated wavevectors could be missed, as could a weak one to a uniform strain.", "The Debye temperature is that of a Debye spectrum with the same mean frequency, and can lie far from the usual one, which rests on the sound waves.", "The dispersion's lines are in the reciprocal axes of the conventional cell, and run from Γ up to the wave that doubles the primitive cell. A point with * is interpolated, which is least sure for the lowest branches, and can make a real mode imaginary. At ζ = 0 the longitudinal modes have their shift for that direction. The moments make some equivalent directions unlike. Each line is only one of those, and its indices don't say which.", "Wavevectors q are in the reciprocal axes of the conventional cell. After ≡ comes the shortest equivalent one.", "The vibrations are calculated without spin–orbit coupling, which can shift them with such heavy atoms.", "The remaining notes are on the crystal's structure and ground state.", "Without a U, the gap in r²SCAN+rVV10 of a compound with moments on an open d shell can be several times too narrow.", "r²SCAN+rVV10 can choose the wrong magnetic order, or give one to a crystal that really has none."], "structure": {"cell": {"a": 6.649, "b": 11.492, "c": 8.069, "beta": 105.68}, "sites": [["Tl", "4g", 0, 0.1652, 0], ["Mn", "2c", 0, 0, 0.5], ["Hf", "4h", 0, 0.3324, 0.5], ["Se", "4i", 0.2763, 0, 0.3048], ["Se", "8j", 0.2349, 0.1683, 0.6964]], "relaxed_in": "r²SCAN+rVV10", "starting_structure": "a calculated one from the Alexandria database"}, "values": {"has_imaginary_modes": false, "highest_frequency_cm-1": 228, "optical_frequencies_at_gamma_cm-1": [39, 39, 41, 44, 44, 59, 60, 72, 90, 92, 99, 105, 106, 110, 126, 128, 141, 142, 153, 156, 156, 157, 162, 170, 171, 180, 182, 197, 198, 205], "highest_longitudinal_frequency_at_gamma_cm-1": 225, "frequencies_at_zone_boundary_cm-1": {"q = (1, 0, 0) ≡ (0, 1, 0)": [25, 34, 37, 38, 43, 43, 46, 64, 65, 66, 67, 77, 81, 97, 100, 102, 109, 138, 139, 144, 147, 148, 155, 164, 165, 166, 174, 177, 187, 188, 189, 198, 201], "q = (1/2, 1/2, 0)": [27, 36, 39, 40, 41, 47, 49, 59, 61, 66, 70, 78, 88, 91, 91, 108, 109, 136, 144, 144, 145, 147, 155, 156, 160, 169, 175, 179, 181, 194, 195, 202, 205], "q = (0, 0, 1/2)": [27, 29, 32, 34, 39, 44, 46, 51, 58, 71, 72, 90, 94, 101, 103, 107, 110, 128, 128, 142, 142, 153, 155, 156, 158, 160, 167, 168, 184, 187, 196, 199, 228], "q = (1/2, 1/2, 1/2)": [28, 31, 34, 38, 40, 43, 49, 57, 63, 66, 72, 78, 89, 90, 90, 110, 111, 136, 143, 144, 147, 148, 155, 159, 163, 168, 175, 179, 184, 185, 190, 197, 202], "q = (1, 0, 1/2) ≡ (0, 1, 1/2)": [29, 32, 34, 41, 42, 47, 50, 59, 65, 68, 68, 75, 82, 95, 99, 101, 108, 138, 140, 144, 145, 146, 155, 157, 163, 164, 178, 180, 188, 189, 196, 198, 199]}, "dispersion_cm-1": {"(ζ, 0, 0)": {"ζ = 0": [0, 0, 0, 39, 39, 43, 44, 44, 59, 60, 72, 90, 98, 99, 105, 106, 110, 128, 140, 141, 153, 156, 156, 157, 162, 164, 170, 180, 182, 196, 197, 198, 211], "ζ = 1/2*": [30, 36, 40, 41, 42, 45, 49, 58, 62, 64, 73, 76, 86, 96, 97, 103, 109, 136, 137, 143, 146, 150, 153, 160, 162, 163, 168, 176, 189, 191, 195, 201, 210], "ζ = 1": [25, 34, 37, 38, 43, 43, 46, 64, 65, 66, 67, 77, 81, 97, 100, 102, 109, 138, 139, 144, 147, 148, 155, 164, 165, 166, 174, 177, 187, 188, 189, 198, 201]}, "(0, ζ, 0)": {"ζ = 0": [0, 0, 0, 39, 39, 41, 44, 44, 59, 60, 72, 90, 92, 103, 105, 106, 110, 126, 141, 142, 153, 156, 156, 157, 161, 169, 171, 180, 182, 192, 198, 202, 205], "ζ = 1/2*": [16, 27, 34, 38, 42, 43, 46, 50, 58, 62, 69, 84, 84, 92, 107, 108, 111, 132, 137, 142, 152, 156, 159, 160, 160, 167, 172, 182, 184, 192, 194, 198, 202], "ζ = 1": [25, 34, 37, 38, 43, 43, 46, 64, 65, 66, 67, 77, 81, 97, 100, 102, 109, 138, 139, 144, 147, 148, 155, 164, 165, 166, 174, 177, 187, 188, 189, 198, 201]}, "(0, 0, ζ)": {"ζ = 0": [0, 0, 0, 39, 39, 41, 44, 44, 59, 71, 85, 90, 95, 99, 105, 106, 110, 126, 128, 141, 142, 153, 156, 156, 157, 162, 170, 171, 180, 182, 197, 198, 225], "ζ = 1/4*": [17, 18, 32, 36, 39, 40, 44, 45, 59, 71, 81, 90, 94, 100, 105, 107, 110, 127, 128, 141, 142, 153, 156, 156, 157, 161, 169, 169, 182, 184, 196, 199, 227], "ζ = 1/2": [27, 29, 32, 34, 39, 44, 46, 51, 58, 71, 72, 90, 94, 101, 103, 107, 110, 128, 128, 142, 142, 153, 155, 156, 158, 160, 167, 168, 184, 187, 196, 199, 228]}}, "density_of_states": {"bin_width_cm-1": 20, "percent_of_modes": [0, 11, 13, 10, 8, 8, 6, 15, 12, 12, 3, 0]}, "mean_frequency_cm-1": 114, "mean_frequency_by_element_cm-1": {"Tl": 43, "Mn": 123, "Hf": 101, "Se": 141}, "debye_temperature_of_the_mean_frequency_K": 219, "widest_gap_cm-1": 12, "branch_groups": [{"branches": 17, "range_cm-1": [0, 114], "kinetic_energy_percent": {"Tl": 35, "Se": 33, "Hf": 25}}, {"branches": 16, "range_cm-1": [126, 228], "kinetic_energy_percent": {"Se": 77, "Hf": 11, "Mn": 11}}], "zero_point_energy_meV_per_atom": 21.2, "vibrational_free_energy_meV_per_atom": {"50 K": 20, "100 K": 12, "200 K": -17, "298 K": -57, "600 K": -226, "1000 K": -509}, "vibrational_entropy_J_per_K_mol_atoms": {"50 K": 8.7, "100 K": 19.7, "200 K": 34.8, "298 K": 44.3, "600 K": 61.4, "1000 K": 74.1}, "isochoric_heat_capacity_J_per_K_mol_atoms": {"50 K": 12.0, "100 K": 19.5, "200 K": 23.3, "298 K": 24.2, "600 K": 24.7, "1000 K": 24.9}, "isochoric_specific_heat_at_298_K_J_per_g_K": 0.205, "mean_on_site_force_constant_N_per_m": {"Tl": 26, "Mn": 55, "Hf": 140, "Se": 102}, "rms_displacement_along_one_axis_at_298_K_Å": {"Tl": 0.157, "Mn": 0.129, "Hf": 0.103, "Se": 0.102}, "rms_displacement_along_one_axis_at_0_K_Å": {"Tl": 0.046, "Mn": 0.055, "Hf": 0.036, "Se": 0.043}, "rms_displacement_by_axis_at_298_K_Å": {"Tl": {"a": 0.16, "b": 0.165, "c": 0.147}, "Mn": {"a": 0.123, "b": 0.117, "c": 0.145}, "Hf": {"a": 0.096, "b": 0.099, "c": 0.112}, "Se": {"a": 0.101, "b": 0.099, "c": 0.109}}}, "ground_state": {"method": "r²SCAN+rVV10", "program": "dft", "energy_above_hull_meV_per_atom": 10, "magnetic_order": "antiferromagnetic"}, "notes_on_the_results": {"notes": ["The zone's boundary is listed only where a wave doubles the cell. The softest mode there has 76% of its kinetic energy on Tl, 14% on Hf and 11% on Se. Tl moves furthest.", "The forces are those of its calculated antiferromagnetic order at 0 K."]}, "run_times": {"this_property": ["r²SCAN+rVV10 single point, 163 runs (spin-polarised): from 42 s to 3.9 min (both of those: 44 atoms, 32 k-points) on 16 vCPUs, summing to 5.3 h.", "PBEsol+U single point (22 atoms, 18 k-points, spin-polarised): 37 s on 4 vCPUs (Intel Xeon).", "PBEsol+U relaxation, 2 runs (22 atoms, spin-polarised): 51 s (18 k-points, 6 steps) and 55 s (72 k-points, 3 steps) on 16 vCPUs (Intel Xeon).", "PBEsol+U single point with band energies, 3 runs (22 atoms, 72 k-points, spin-polarised): from 61 s (bands at 15 k-points) to 3.8 min (bands at 142 k-points) on 16 vCPUs (Intel Xeon), summing to 6.2 min.", "PBEsol+U DFPT permittivity and Born charges with their ground state (22 atoms, 48 k-points, further k-points of its own for the field's response, spin-polarised): 6.5 min on 16 vCPUs (AMD EPYC).", "phonopy, phonon spectrum and thermal properties from given force constants (11 atoms): 5 s on 4 vCPUs (AMD EPYC).", "phonopy, phonon density of states from given force constants (11 atoms): 3 s on 4 vCPUs (AMD EPYC).", "phonopy, phonon dispersion from given force constants (11 atoms): 2 s on 4 vCPUs (AMD EPYC).", "Together these used 89 vCPU-hours."]}}